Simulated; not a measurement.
{"formula": "LaMn4Ge6", "space_group": "Cm", "property": "relaxed structure and formation energy", "method": {"name": "r²SCAN", "program": "dft", "known_error": "On magnetic metals in our tests, it missed measured formation enthalpies by 0.08 eV per atom and volumes by 2% on average. Its competing phases and elements may have used any of our builds. Put on one zero, their energies agreed within 0.13 meV per atom in nine of ten, but about one magnetic run in fifty ended in another state."}, "notes": ["A learned potential took the relaxation's first steps, and DFT finished it. No distortion of lower symmetry was looked for, except any that an order of spins or orbitals brings, so the crystal may be unstable against one.", "The hull is built from a list of measured and predicted phases of these elements, in the same method. Most of those were relaxed by a learned potential and then loosely by DFT, which in a few left the potential's cell as it was.", "In our tests the cohesive energies of 22 transition metals missed by 0.4 eV per atom on average, and a compound carries its elements' errors in proportion.", "The states at the Fermi level are averaged over about 0.1 eV.", "A label such as Mn1 counts that element's sites, in the structure's order.", "The formation energy is relative to double hcp La, antiferromagnetic δ-Mn (lower in r²SCAN than its usual form) and diamond Ge.", "Our list of phases has no other structure of this formula, so none was compared.", "r²SCAN can give a metal moments that are too large, or that the real one lacks, and can choose the wrong order.", "r²SCAN's large moments on Mn made several metals' volumes over 5% too large in our tests."], "caution": "Some of these results are doubtful; see the notes after them.", "values": {"formation_energy_eV_per_atom": -0.164, "energy_above_hull_meV_per_atom": 189, "cohesive_energy_eV_per_atom": 3.81, "band_gap_eV": 0.0, "states_at_fermi_level_per_eV_per_atom": 0.35, "unenhanced_sommerfeld_coefficient_mJ_per_K2_per_mol_of_atoms": 0.82, "density_g_per_cm3": 6.56, "volume_Å3_per_atom": 18.28, "magnetic_order": "ferrimagnetic", "kind_of_order_is_decided_in_this_method": false, "net_moment_μB_per_formula_unit": 7.07, "dimensions_of_bonding": 3, "is_polar": true, "nearest_neighbours_Å": {"Mn–Ge": 2.35, "La–Ge": 3.23}, "neighbours": {"La": "12 Ge at 3.23 to 3.48 Å and 4 Mn (1 at 3.33, 2 at 3.39 and 1 at 3.45 Å)", "Mn1": "6 Ge at 2.35 to 2.54 Å, 3 Mn (1 at 2.78 and 2 at 2.87 Å) and 1 La at 3.33 Å", "Mn2": "6 Ge at 2.44 to 3.08 Å, 3 Mn (2 at 2.64 and 1 at 2.78 Å) and 1 La at 3.45 Å", "Mn3": "6 Ge at 2.37 to 2.65 Å, 3 Mn (1 at 2.64, 1 at 2.87 and 1 at 3.17 Å) and 1 La at 3.39 Å", "Ge1": "4 Mn (1 at 2.44, 1 at 2.48 and 2 at 2.55 Å), 2 Ge at 2.73 Å and 2 La at 3.34 and 3.44 Å [3 more Ge at 3.43 to 3.47 Å]", "Ge2": "4 Mn (1 at 2.35, 2 at 2.45 and 1 at 2.77 Å), 2 Ge at 3.17 Å and 2 La at 3.23 and 3.27 Å", "Ge3": "4 Mn (3 at 2.53 to 2.65 and 1 at 3.08 Å), 2 Ge at 2.64 and 2.73 Å and 2 La at 3.27 and 3.48 Å [3 more Ge at 3.17 to 3.42 Å]", "Ge4": "4 Mn at 2.37 to 2.67 Å, 1 Ge at 2.64 Å and 2 La at 3.37 and 3.39 Å [4 more Ge at 3.34 to 3.43 Å]"}, "lowest_mixture_of_other_formulas": [{"formula": "LaMn2Ge2", "space_group": "I4/mmm", "share_of_atoms": 0.455, "formation_energy_eV_per_atom": -0.653, "structure_is_from": "the Materials Project"}, {"formula": "Mn5Ge3", "space_group": "P6_3/mcm", "share_of_atoms": 0.291, "formation_energy_eV_per_atom": -0.193, "structure_is_from": "the Materials Project"}, {"formula": "Ge", "share_of_atoms": 0.255}], "energy_above_that_mixture_meV_per_atom": 189}, "structure": {"cell": {"a": 8.898, "b": 9.735, "c": 6.331, "beta": 132.83}, "sites": [["La", "2a", 0, 0, 0], ["Mn", "2a", 0.2483, 0, 0.6962], ["Mn", "2a", 0.5357, 0, 0.2946], ["Mn", "4b", 0.1154, 0.3372, 0.0473], ["Ge", "2a", 0.5015, 0, 0.646], ["Ge", "2a", 0.8894, 0, 0.3911], ["Ge", "4b", 0.2713, 0.226, 0.5194], ["Ge", "4b", 0.2813, 0.2027, 0.9438]], "relaxed_in": "r²SCAN", "before_relaxation": {"source": "a calculated one from the Alexandria database", "space_group": "I-42m", "cell": {"a": 6.466, "c": 8.776}, "sites": [["La", "2a", 0, 0, 0], ["Mn", "8i", 0.1567, 0.1567, 0.4203], ["Ge", "4c", 0, 0.5, 0], ["Ge", "8i", 0.1914, 0.1914, 0.7033]]}}, "notes_on_the_results": {"notes": ["The crystal's relaxation began in space group I-42m with 11 atoms in the primitive cell, and didn't keep that symmetry.", "The magnetic order is undecided, since the lowest states are too close to rank with confidence."]}, "run_times": {"relaxation_and_ground_state": ["The learned potential PET-OMat, first guess at the structure, which DFT may not use (11 atoms): 11 s on 4 vCPUs (AMD EPYC).", "r²SCAN single point, 9 runs (11 atoms): from 12 s (192 k-points, light settings) to 50 s (75 k-points, spin-polarised) on 4 vCPUs (Intel Xeon), summing to 5.0 min.", "r²SCAN single point, 25 runs (spin-polarised): from 9 s (22 atoms, 96 k-points, light settings) to 95 s (22 atoms, 256 k-points) on 16 vCPUs, summing to 12 min.", "r²SCAN relaxation, 9 runs (spin-polarised): from 21 s (11 atoms, 192 k-points, 7 steps) to 89 s (22 atoms, 96 k-points, 6 steps) on 16 vCPUs, summing to 7.2 min.", "r²SCAN single point with band energies (11 atoms, 480 k-points, bands at 326 k-points, spin-polarised): 96 s on 16 vCPUs (Intel Xeon).", "Together these used 5.8 vCPU-hours."]}}